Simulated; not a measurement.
{"material": "amorphous SiO₂/largely crystalline HfO₂ with an oxide layer of 50% Al and 50% Mg", "family": "dipole layers between amorphous silica and largely crystalline hafnia", "design": {"dopant": "Al", "codopant": "Mg", "share": 50}, "added_cations_1e14_per_cm2": {"Al": 3.63, "Mg": 3.63}, "method": "Learned potentials made this structure. NEP89 quenched the two films, and PET-MAD relaxed them, and then, with every mass set to 25 u, melted the middle of the stack at 5000 K, held it at 3200 K for 4.5 ps, cooled it to 1400 K in 9 ps and then to 100 K, and relaxed it. r²SCAN at 500 eV (PAW, Γ point, dipole correction) then relaxed it for up to 12 steps, towards 0.12 eV/Å. Atoms tagged 0 stayed where the potentials put them, and those tagged 2 moved as one body. The undoped stacks' and crystalline oxides' values were calculated beforehand in the DFT code, with the same PAW files. A threshold shift is the vacuum step of a blank, which is the same stack with a layer of HfO₂, less this stack's.", "check_against_measurements": "This method missed its check: for six elements, differences between mean shifts were 0.32 V off, where 0.25 was allowed and predicting no change gives 0.44. That supports a large change's direction, and not its size. The other quantities are unchecked. Measured with Al alone, in other stacks: +40 mV for each 10¹⁴/cm² (Suarez-Segovia et al., IEEE Electron Device Letters), and +0.12 V for 0.56 nm of its oxide (Zheng et al., IEEE Transactions on Electron Devices, 2022).", "limits": "There is no silicon channel, gate metal or fixed charge, and the layer was put at the interface by hand. The potentials have no explicit long-range electrostatics. PET-MAD's energies favour large dipoles more than r²SCAN's do, so it probably exaggerates differences between layers. The slab's free faces can set its gap. The melt's height is fixed by an assumed volume for each oxide, which the added thickness mostly repeats.", "note": "This is one small glass. Its step scatters from glass to glass by 0.6 to 1.2 V, depending on the layer, so only the mean of many is a prediction. A state's shares are as the DFT code divides it among the atoms, and another division would give other shares.", "zero_of_the_shifts": "The blank only adds HfO₂ to HfO₂, which should shift nothing, yet its vacuum step lies 0.26 ± 0.05 V from that of the stack with no layer, for an unknown cause. So the zero of these shifts is unsure by about that much, and those from the blank were mostly more negative than the measured ones.", "threshold_shift_of_all_cells_V": {"mean": -0.264, "standard_error": 0.083, "cells": 128, "mean_from_the_stack_with_no_layer": 0.0}, "r2SCAN": {"vacuum_step_hafnia_less_silica_eV": -2.095, "slab_gap_eV": 3.891, "highest_filled_state_shares": {"O": 0.95, "Si": 0.03, "Hf": 0.01, "Mg": 0.01, "Al": 0.01}, "lowest_empty_state_shares": {"O": 0.4, "Si": 0.0, "Hf": 0.6, "Mg": 0.0, "Al": 0.0}, "threshold_shift_V": 0.469, "largest_force_left_eV_per_angstrom": 0.111, "dopants": {"Al": {"effective_coordination_number": 3.93, "oxygen_bond_angstrom": 1.748, "share_of_its_oxygens_on_Si": 0.5, "share_of_its_oxygens_on_Hf": 0.56}, "Mg": {"effective_coordination_number": 4.58, "oxygen_bond_angstrom": 2.05, "share_of_its_oxygens_on_Si": 0.42, "share_of_its_oxygens_on_Hf": 0.63}}, "Si_O_Si_bridges": 39, "oxygens_on_one_Si": 18, "O_O_bonds": 0}, "structure_from_the_learned_potentials": {"cell_angstrom": [10.5, 10.5, 28.0], "elements": "O Si O O O O O O O O O O O Si Si Si O O Si Si O O O O Si Si O Si Si O Si O Si O O O O Si O Si Si O O O Si O O O O O Si O O O O O O O Si O Si O Si O O Si Si Si Si O O O O Hf O O O Hf O O O Hf O O Hf O O Hf Hf O O Hf O O O O Hf O O O O Hf Hf O Hf O Hf Hf O Hf O O O Hf O O Hf O O Hf O O O Hf Hf O Hf O O O O Hf Hf O O Hf O O O O O Hf O O O O O Mg Al O Al Al O O O Mg O O Mg Mg O Al", "tags": "100110001110111100110010000011100110110001111101011010011110000111001100121121222111221122211111122121222221211212221121221121112212211221112221111111111111111111", "positions_angstrom": [[5.433, 8.937, 10.465], [8.002, 7.991, 5.973], [7.133, 3.147, 7.344], [6.173, 4.271, 9.984], [5.012, 6.437, 9.822], [8.863, 3.274, 5.436], [6.727, 7.056, 5.587], [1.797, 2.548, 8.423], [0.462, 6.446, 14.869], [7.138, 10.268, 18.52], [2.776, 5.981, 11.106], [3.029, 1.208, 6.509], [9.5, 7.653, 12.942], [6.075, 9.913, 14.645], [9.738, 4.524, 11.254], [3.175, 6.637, 12.55], [7.755, 9.486, 5.312], [6.931, 1.698, 5.088], [6.084, 2.446, 13.62], [2.534, 9.824, 12.355], [6.109, 5.636, 7.72], [7.339, 0.576, 7.448], [0.203, 3.762, 10.185], [2.779, 5.827, 8.325], [5.842, 5.8, 6.132], [6.678, 1.872, 8.215], [9.803, 2.257, 7.892], [6.895, 0.259, 5.889], [4.056, 9.3, 9.714], [1.821, 2.532, 17.534], [0.364, 3.049, 18.078], [10.271, 7.116, 8.104], [10.006, 3.238, 6.574], [0.919, 10.143, 12.288], [6.383, 2.365, 12.035], [5.298, 10.439, 5.891], [7.827, 6.457, 9.272], [6.98, 3.095, 10.749], [10.113, 4.796, 7.02], [2.876, 5.554, 6.725], [8.895, 7.682, 8.763], [7.18, 1.88, 9.715], [9.808, 6.094, 10.913], [3.076, 10.379, 13.764], [8.908, 7.369, 11.438], [0.355, 1.178, 10.193], [8.03, 8.326, 7.558], [5.816, 0.964, 14.224], [1.516, 6.285, 6.14], [7.459, 9.582, 15.462], [0.708, 1.263, 11.806], [4.183, 9.732, 8.057], [2.084, 1.966, 12.193], [0.881, 2.665, 5.924], [4.234, 6.1, 6.002], [9.139, 8.433, 10.188], [2.911, 5.69, 13.861], [3.266, 10.138, 10.942], [3.391, 6.498, 9.663], [3.01, 3.944, 6.532], [10.464, 6.344, 6.681], [6.355, 4.455, 5.317], [4.367, 0.51, 7.095], [9.602, 1.16, 15.093], [9.962, 1.984, 12.525], [6.37, 5.729, 9.274], [2.219, 2.569, 6.843], [7.271, 3.165, 5.732], [0.366, 2.44, 9.192], [3.029, 8.055, 9.556], [9.401, 7.14, 5.674], [5.075, 1.674, 7.997], [5.975, 9.034, 13.347], [9.207, 10.125, 22.485], [3.501, 2.039, 15.612], [0.428, 2.024, 19.379], [5.706, 8.661, 21.091], [9.136, 6.059, 18.742], [2.207, 0.884, 20.905], [2.208, 3.41, 21.093], [7.457, 0.918, 22.86], [9.056, 5.99, 14.298], [9.494, 2.413, 17.501], [9.219, 7.332, 17.247], [7.456, 7.543, 21.381], [3.955, 6.169, 22.852], [9.154, 4.449, 15.625], [3.882, 3.401, 17.122], [2.207, 10.126, 22.486], [3.958, 8.977, 22.912], [9.205, 0.879, 20.902], [5.794, 1.189, 18.772], [5.837, 2.537, 17.222], [9.724, 4.645, 12.939], [0.06, 9.059, 15.415], [7.514, 2.125, 19.344], [7.094, 4.116, 16.178], [3.957, 0.919, 22.856], [2.207, 8.659, 21.094], [4.148, 10.192, 18.772], [5.708, 6.135, 20.9], [2.273, 5.995, 18.573], [3.957, 2.294, 21.385], [9.207, 3.404, 21.096], [5.707, 4.878, 22.481], [7.454, 3.729, 22.911], [3.955, 7.545, 21.383], [9.811, 2.867, 14.305], [7.456, 8.977, 22.908], [3.994, 8.686, 17.522], [3.899, 2.176, 19.095], [0.458, 3.726, 22.911], [5.158, 4.791, 16.223], [5.708, 10.128, 22.485], [9.208, 8.656, 21.093], [0.454, 6.167, 22.861], [9.035, 0.835, 18.774], [4.036, 4.87, 18.712], [9.21, 6.128, 20.9], [2.275, 0.781, 18.696], [2.201, 6.133, 20.902], [3.957, 3.728, 22.911], [0.312, 4.634, 18.479], [0.401, 8.612, 17.399], [0.456, 7.539, 21.386], [1.21, 3.559, 14.592], [5.717, 6.107, 18.705], [9.228, 9.928, 17.332], [0.457, 8.976, 22.912], [7.456, 6.17, 22.852], [5.714, 7.608, 17.363], [2.206, 4.877, 22.484], [7.456, 2.291, 21.386], [0.475, 7.167, 19.146], [2.258, 7.598, 17.276], [0.457, 2.291, 21.385], [5.707, 3.411, 21.09], [7.097, 5.728, 14.792], [3.908, 7.343, 19.199], [7.432, 5.007, 18.043], [5.709, 0.885, 20.904], [9.207, 4.876, 22.485], [0.455, 0.916, 22.856], [8.327, 3.835, 11.085], [4.778, 6.804, 12.662], [4.844, 3.485, 13.728], [0.68, 10.036, 18.829], [0.64, 8.23, 13.789], [5.895, 8.038, 11.928], [7.399, 2.955, 14.463], [1.668, 5.194, 15.095], [3.384, 0.317, 15.415], [7.486, 7.244, 19.294], [2.423, 5.004, 16.708], [4.821, 9.726, 15.782], [2.906, 2.756, 13.738], [7.357, 7.101, 11.766], [2.471, 10.182, 16.836], [5.123, 5.436, 14.241], [7.522, 8.612, 17.5], [2.391, 8.116, 12.702], [9.158, 10.117, 15.567]]}, "structure_after_r2SCAN": {"cell_angstrom": [10.5, 10.5, 28.0], "elements": "O Si O O O O O O O O O O O Si Si Si O O Si Si O O O O Si Si O Si Si O Si O Si O O O O Si O Si Si O O O Si O O O O O Si O O O O O O O Si O Si O Si O O Si Si Si Si O O O O Hf O O O Hf O O O Hf O O Hf O O Hf Hf O O Hf O O O O Hf O O O O Hf Hf O Hf O Hf Hf O Hf O O O Hf O O Hf O O Hf O O O Hf Hf O Hf O O O O Hf Hf O O Hf O O O O O Hf O O O O O Mg Al O Al Al O O O Mg O O Mg Mg O Al", "tags": "100110001110111100110010000011100110110001111101011010011110000111001100121121222111221122211111122121222221211212221121221121112212211221112221111111111111111111", "positions_angstrom": [[5.507, 9.003, 10.346], [8.002, 7.991, 5.973], [7.133, 3.147, 7.344], [6.194, 4.334, 9.979], [5.035, 6.502, 9.782], [8.863, 3.274, 5.436], [6.727, 7.056, 5.587], [1.797, 2.548, 8.423], [0.722, 6.668, 14.67], [7.315, 10.471, 18.144], [2.861, 6.015, 11.093], [3.029, 1.208, 6.509], [9.585, 7.826, 12.861], [6.26, 10.111, 14.452], [9.789, 4.604, 11.261], [3.331, 6.782, 12.448], [7.755, 9.486, 5.312], [6.931, 1.698, 5.088], [6.306, 2.672, 13.599], [2.692, 9.978, 12.222], [6.109, 5.636, 7.72], [7.339, 0.576, 7.448], [0.211, 3.853, 10.125], [2.779, 5.827, 8.325], [5.842, 5.8, 6.132], [6.678, 1.872, 8.215], [9.803, 2.257, 7.892], [6.895, 0.259, 5.889], [4.1, 9.327, 9.654], [2.023, 2.764, 17.249], [0.549, 3.28, 17.722], [10.271, 7.116, 8.104], [10.006, 3.238, 6.574], [1.075, 10.316, 12.263], [6.372, 2.526, 12.009], [5.298, 10.439, 5.891], [7.844, 6.472, 9.276], [7.032, 3.18, 10.714], [10.113, 4.796, 7.02], [2.876, 5.554, 6.725], [8.895, 7.682, 8.763], [7.2, 1.933, 9.711], [9.864, 6.173, 10.87], [3.338, 10.513, 13.572], [8.974, 7.446, 11.394], [0.421, 1.259, 10.198], [8.03, 8.326, 7.558], [6.08, 1.196, 14.203], [1.516, 6.285, 6.14], [7.637, 9.666, 15.211], [0.877, 1.445, 11.764], [4.183, 9.732, 8.057], [2.292, 2.093, 12.106], [0.881, 2.665, 5.924], [4.234, 6.1, 6.002], [9.161, 8.501, 10.141], [3.149, 5.829, 13.762], [3.346, 10.278, 10.786], [3.419, 6.531, 9.627], [3.01, 3.944, 6.532], [10.464, 6.344, 6.681], [6.355, 4.455, 5.317], [4.367, 0.51, 7.095], [9.681, 1.269, 14.762], [10.192, 2.308, 12.426], [6.382, 5.773, 9.257], [2.219, 2.569, 6.843], [7.271, 3.165, 5.732], [0.364, 2.501, 9.176], [3.049, 8.088, 9.579], [9.401, 7.14, 5.674], [5.075, 1.674, 7.997], [6.117, 9.324, 13.111], [9.397, 10.362, 22.102], [3.673, 2.214, 15.421], [0.564, 2.253, 19.013], [5.896, 8.898, 20.709], [9.311, 6.284, 18.35], [2.397, 1.121, 20.522], [2.398, 3.646, 20.711], [7.647, 1.155, 22.478], [9.246, 6.288, 14.35], [9.729, 2.588, 17.073], [9.406, 7.44, 16.733], [7.646, 7.78, 20.999], [4.145, 6.406, 22.47], [9.343, 4.704, 15.603], [4.071, 3.62, 16.932], [2.397, 10.363, 22.104], [4.148, 9.214, 22.53], [9.395, 1.116, 20.52], [5.996, 1.375, 18.41], [6.026, 2.76, 16.885], [9.773, 4.852, 12.941], [0.267, 9.264, 15.118], [7.717, 2.328, 18.957], [7.292, 4.318, 16.026], [4.147, 1.156, 22.474], [2.397, 8.896, 20.712], [4.318, 10.423, 18.455], [5.898, 6.372, 20.517], [2.452, 6.208, 18.279], [4.147, 2.531, 21.003], [9.397, 3.641, 20.714], [5.897, 5.115, 22.099], [7.644, 3.966, 22.529], [4.145, 7.782, 21.001], [9.942, 3.078, 14.245], [7.646, 9.214, 22.526], [4.176, 8.883, 17.232], [4.104, 2.398, 18.734], [0.648, 3.963, 22.529], [5.423, 5.2, 16.368], [5.898, 10.364, 22.102], [9.398, 8.893, 20.711], [0.644, 6.404, 22.479], [9.238, 1.036, 18.402], [4.132, 5.056, 18.556], [9.4, 6.365, 20.518], [2.447, 0.993, 18.352], [2.391, 6.37, 20.52], [4.147, 3.965, 22.529], [0.503, 4.852, 18.154], [0.638, 8.826, 17.061], [0.646, 7.776, 21.004], [1.369, 3.755, 14.472], [5.855, 6.26, 18.268], [9.411, 10.056, 17.041], [0.647, 9.212, 22.53], [7.646, 6.407, 22.47], [5.881, 7.836, 17.018], [2.396, 5.114, 22.102], [7.646, 2.528, 21.004], [0.622, 7.426, 18.771], [2.464, 7.785, 16.94], [0.647, 2.528, 21.003], [5.897, 3.648, 20.708], [7.262, 5.948, 14.721], [4.101, 7.552, 18.852], [7.651, 5.148, 17.878], [5.899, 1.122, 20.522], [9.397, 5.113, 22.103], [0.645, 1.153, 22.474], [8.372, 3.909, 11.1], [4.919, 7.014, 12.575], [5.141, 3.768, 13.889], [0.852, 10.274, 18.501], [0.793, 8.426, 13.508], [6.031, 8.203, 11.807], [7.687, 3.182, 14.31], [1.854, 5.387, 14.908], [3.574, 0.511, 15.191], [7.705, 7.501, 18.883], [2.67, 5.193, 16.465], [5.006, 9.926, 15.566], [3.08, 2.996, 13.615], [7.433, 7.191, 11.741], [2.605, 10.35, 16.55], [5.332, 5.753, 14.18], [7.694, 8.773, 17.18], [2.552, 8.261, 12.544], [9.318, 10.233, 15.27]]}, "run_times": ["melt and quench of 2 cells with the learned potential PET-MAD, 64 runs (162 atoms): 2,383 to 5,736 s each on 4 vCPUs (AMD EPYC, Intel Xeon).", "r²SCAN relaxation, 128 runs (162 atoms): 90 to 1,083 s each on 16 vCPUs (AMD EPYC, Intel Xeon).", "HSE06 single point, 4 runs (162 atoms): 473 to 665 s each on 16 vCPUs (AMD EPYC, Intel Xeon)."]}